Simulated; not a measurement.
{"formula": "AgV2(PO4)(P2O7)", "space_group": "C2/c", "property": "orbital make-up of the electronic states", "method": {"name": "r²SCAN+U (U = 1 eV on V), with Löwdin's projections of the states", "program": "our DFT code", "known_error": "In our tests on eleven compounds of Cr to Ni, VASP's U, which acts on other orbitals than our DFT code's, gave the d states 1 to 9 points more of the valence edge, in one made the lowest empty state another band's, and moved the d states' centre up by up to 0.4 eV and the anion's p down by up to 0.6 in the five where those were compared, while another choice of orbitals often changes a share by 10 to 60% of itself."}, "notes": ["Our DFT code projects the states on free atoms' orbitals, made orthogonal by Löwdin's method, and our own script averages over energy, so counts and shares are approximate.", "A shell's centre is the mean energy of the middle 80% of its filled states, over all its element's atoms, and its marks are the means around their 10% and 90% points. Its count includes its share of the bonds, so a formally empty shell has one too.", "What a shell has below the lowest energy that is counted, as in the 2s bands of N, O and F, is left out, so its count can be short.", "Energies are from the valence-band top, and states are counted down to −12 eV. A shell may have gaps between its marks, so its centre is a mean and needn't be a level. Weight in a distant band can pull a mark far out, and the centre too.", "The U lowers the filled states of the shell that it acts on and raises the empty ones, so these figures depend on its size.", "The shares of the highest filled and the lowest empty state are means over any states that are degenerate with them. Those within 0.3 eV can differ, since a flatter band nearby can outweigh that state.", "The rest of the states lies in shells that aren't named, such as most elements' outer s, or in no orbital, as between the atoms. Most metals' empty p shells aren't projected on, so their neighbours' counts and shares take in part of that weight.", "The remaining notes are on the crystal's structure and ground state.", "In our tests on oxides, the gap in r²SCAN with a U missed measured ones by 0.5 eV on average, and was about as often too wide as too narrow.", "r²SCAN+U can choose the wrong magnetic order, or give one to a crystal that really has none."], "caution": "The crystal's structure or ground state is in some doubt; see the notes after the results.", "values": {"filled_shells": {"Ag 4d": {"electrons_per_atom": 10.0, "centre_eV": -2.04, "lower_mark_eV": -3.3, "upper_mark_eV": -1.3}, "V 3d": {"electrons_per_atom": 3.1, "centre_eV": -2.39, "lower_mark_eV": -7.1, "upper_mark_eV": -0.2}, "P 3p": {"electrons_per_atom": 1.1, "centre_eV": -7.04, "lower_mark_eV": -9.9, "upper_mark_eV": -4.1}, "O 2p": {"electrons_per_atom": 5.0, "centre_eV": -4.76, "lower_mark_eV": -8.2, "upper_mark_eV": -2.3}}, "shares_within_0.3_eV_of_the_valence_band_top_percent": {"V 3d": 71, "O 2p": 26, "Ag 4d": 1, "P 3p": 1, "the rest": 2}, "shares_within_0.3_eV_of_the_conduction_band_bottom_percent": {"V 3d": 84, "O 2p": 12, "P 3p": 1, "the rest": 3}, "shares_of_the_highest_filled_state_percent": {"V 3d": 69, "O 2p": 29, "the rest": 2}, "shares_of_the_lowest_empty_state_percent": {"V 3d": 86, "O 2p": 9, "P 3p": 3, "the rest": 2}, "other_spins_edge_below_the_valence_band_top_eV": 1.03, "other_spins_edge_above_the_conduction_band_bottom_eV": 1.23, "top_and_bottom_have_opposite_spins": false}, "structure": {"cell": {"a": 11.584, "b": 8.569, "c": 8.765, "beta": 114.35}, "sites": [["Ag", "4c", 0.25, 0.25, 0], ["V", "8f", 0.1249, 0.239, 0.5406], ["P", "4e", 0, 0.9581, 0.25], ["P", "8f", 0.1121, 0.438, 0.215], ["O", "4e", 0, 0.5154, 0.25], ["O", "8f", 0.0552, 0.331, 0.0648], ["O", "8f", 0.0702, 0.0551, 0.4064], ["O", "8f", 0.1004, 0.1477, 0.7283], ["O", "8f", 0.1878, 0.344, 0.3762], ["O", "8f", 0.1875, 0.4276, 0.6927]], "relaxed_in": "r²SCAN+U (U = 1 eV on V)", "starting_structure": "a calculated one from the Materials Project"}, "ground_state": {"method": "r²SCAN+U", "program": "our DFT code", "energy_above_hull_meV_per_atom": 7, "magnetic_order": "ferromagnetic"}, "notes_on_the_results": {"notes": ["The remaining notes are on the crystal's structure and ground state.", "The crystal's relaxation began in space group C2 with 34 atoms in the primitive cell, and ended within 0.03 Å of the higher symmetry of space group C2/c.", "The electrons with a U may settle in several states, and this is the lowest that a search found in this cell."]}, "run_times": {"this_property": ["Our DFT code, r²SCAN+U single point with density of states (34 atoms, 4×4×4 k-mesh, 567-point k-mesh for the density of states, spin-polarised): 10 min on 16 vCPUs (Intel Xeon)."]}}